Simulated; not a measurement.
{"formula": "FeNi2B", "space_group": "Pnma", "property": "magnetic ground state among collinear orders", "method": {"name": "r²SCAN", "program": "dft", "known_error": "On metals of V to Ni other than oxides and halides in our tests, it told rightly whether a magnet has a net moment or is an antiferromagnet in 82 of 96, made strong magnets' net moments 14% too large on average, and gave moments to 13 of 22 that have no magnetic order. Its competing phases and elements may have used any of our builds. Put on one zero, their energies agreed within 0.13 meV per atom in nine of ten, but about one magnetic run in fifty ended in another state."}, "notes": ["The moments are spins alone, and a site's is that within a sphere whose radius is about 0.4 of its atom's shortest bond.", "Moments that are too large can reverse the polarisation's sign, as they do in iron.", "r²SCAN puts the magnetic metals Cr, Fe and Co too low in energy beside many of their compounds, so one that has been made can seem unstable, most of all where that element is among its competing phases.", "In our tests r²SCAN made most magnetic metals' net moments too large, a few by over half. A weak moment can be several times too large, and even a large one may not be real."], "caution": "Some of these results are doubtful; see the notes after them.", "structure": {"cell": {"a": 5.252, "b": 6.623, "c": 4.382}, "sites": [["Fe", "4c", 0.0291, 0.25, 0.1355], ["Ni", "8d", 0.1793, 0.0636, 0.6462], ["B", "4c", 0.3838, 0.25, 0.9155]], "relaxed_in": "r²SCAN", "starting_structure": "a calculated one, made by putting other elements into a structure from the Materials Project or the Crystallography Open Database and relaxing it with the learned potential PET-OMat"}, "values": {"magnetic_order": "ferromagnetic", "kind_of_order_is_decided_in_this_method": true, "net_moment_μB_per_formula_unit": 3.29, "magnetisation_T": 1.01, "site_moments_μB": {"Fe": 2.76, "Ni": 0.33, "B": -0.07}, "spin_polarisation_at_fermi_level_percent": -39, "list_of_orders": [{"order": "parallel spins", "energy_meV_per_magnetic_atom": 0}, {"order": "spins opposed in none of the Fe–Fe pairs at 2.81 Å, half at 3.53 Å and none at 4.28 Å", "energy_meV_per_magnetic_atom": 38}, {"order": "spins opposed in none of the Fe–Fe pairs at 2.81 Å, half at 3.53 Å and all at 4.28 Å", "energy_meV_per_magnetic_atom": 79}, {"order": "spins opposed in half of the Fe–Fe pairs at 2.81 Å, half at 3.53 Å and half at 4.28 Å", "energy_meV_per_magnetic_atom": 81}, {"order": "spins opposed in all of the Fe–Fe pairs at 2.81 Å, none at 3.53 Å and all at 4.28 Å", "energy_meV_per_magnetic_atom": 184}]}, "ground_state": {"method": "r²SCAN", "program": "dft", "energy_above_hull_meV_per_atom": 37}, "notes_on_the_results": {"notes": ["By their coarse meshes of k-points, the list's energies can be several meV off.", "The polarisation is averaged over about 0.1 eV, and is negative since it favours the minority spin.", "This is the lowest state found from 15 collinear starts. The list's distances and energies, per Fe, are from rougher runs with fewer k-points, on the structure relaxed from parallel spins. With the two compared states relaxed and with the full k-points, the best other state lies 34 meV per Fe higher. The list leaves out further states, from +88 up."]}}